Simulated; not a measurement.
{"formula": "Sc3MgFe", "space_group": "Pmma", "property": "magnetic ordering temperature, exchange couplings and magnons", "method": {"name": "r²SCAN linear response, with a classical Monte Carlo", "program": "The DFT code and UppASD 6.0.2"}, "notes": ["The spins are turned slightly, with all the electrons free to relax, and the energy is mapped on E = −Σ J e·e over pairs of unit vectors, so a positive J favours parallel spins.", "The Curie–Weiss temperature is much rougher than an ordering temperature, and can have the wrong sign where couplings compete.", "A coupling's neighbours are the number of such pairs that an atom of its first site has, on average.", "An element's sites are numbered as they come in the structure.", "The remaining notes are on the crystal's structure and ground state.", "r²SCAN puts the magnetic metals Cr, Fe and Co too low in energy beside many of their compounds, so one that has been made can seem unstable, most of all where that element is among its competing phases.", "r²SCAN can give a metal moments that are too large, or that the real one lacks, and can choose the wrong order."], "caution": "Some of these results are doubtful; see the notes after them.", "values": {"neel_temperature_K": 488, "mean_field_temperature_K": 825, "curie_weiss_temperature_K": 517, "model_keeps_the_order": true, "magnon_bandwidth_meV": 346, "fastest_magnon_speed_km_per_s": 47, "slowest_magnon_speed_km_per_s": 29, "mean_spins_by_hirshfeld_partitioning_μB": {"Fe": 1.92}, "chief_couplings": [{"pair": "Fe–Fe", "distance_Å": 3.14, "neighbours": 2, "spins": "parallel", "J_meV": 70.4}, {"pair": "Fe–Fe", "distance_Å": 4.48, "neighbours": 2, "spins": "opposed", "J_meV": -19.8}, {"pair": "Fe–Fe", "distance_Å": 6.27, "neighbours": 2, "spins": "parallel", "J_meV": 12.1}, {"pair": "Fe–Fe", "distance_Å": 7.58, "neighbours": 2, "spins": "parallel", "J_meV": 1.8}]}, "structure": {"cell": {"a": 8.961, "b": 3.136, "c": 7.582}, "sites": [["Sc", "2e", 0.25, 0, 0.0569], ["Sc", "4i", 0.045, 0, 0.714], ["Mg", "2f", 0.25, 0.5, 0.4209], ["Fe", "2b", 0, 0.5, 0]], "relaxed_in": "r²SCAN", "starting_structure": "a calculated one from the Alexandria database"}, "ground_state": {"method": "r²SCAN", "program": "dft", "energy_above_hull_meV_per_atom": 114, "magnetic_order": "antiferromagnetic"}, "notes_on_the_results": {"notes": ["In this calculation it is a metal. The moment on Sc2 (0.45 μB) counts as induced, and not as a spin. Induced moments are by Hirshfeld's partitioning. The spins of Fe are given the atoms' own moments, by Hirshfeld's partitioning, since the DFT code's figure for the moment that turns with each is much smaller, or of the other sign. The magnons depend on that choice, and are rough.", "All of one atom's couplings add up to: Fe +213 meV. In such a sum each counts as positive where it favours this order. The model fades them out between 12 and 24 Å, and each sum is of the faded ones, though the chief couplings are given whole. In the model, parallel spins lie 40 meV per spin above this order, with the structure held.", "In the model this order is stable against every small turn, so no spiral, canting or other order lies lower.", "The magnons are from linear spin-wave theory without anisotropy. The higher magnons would be broadened by the electrons' spin flips.", "The response is on a k-mesh of 500 points, with a smearing of 0.1 eV.", "A metal's distant couplings converge slowly. In our test on 142 metals of up to 16 atoms, by the force theorem, a k-mesh 1.5 times as fine, with the couplings faded out by 36 Å, changed the mean-field temperature by a median 1%. It changed those stiffnesses and magnon speeds that we would give as values by a median 3%, and one in ten by over 14%, and it reversed the order's stability against small turns in 9 of the metals."]}, "run_times": {"this_property": ["r²SCAN single point (10 atoms, 84 k-points, spin-polarised, light settings): 10 s on 4 vCPUs (AMD EPYC).", "r²SCAN single point with exchange couplings (10 atoms, 500 k-points, spin-polarised): 9.2 min on 16 vCPUs (Intel Xeon).", "UppASD, classical Heisenberg Monte Carlo temperature scan with the model's ground state and spin waves (2 spins and 546 couplings per cell, supercells of some thousands of spins): 3.1 min on 2 vCPUs (AMD EPYC).", "Together these used 2.6 vCPU-hours."]}}